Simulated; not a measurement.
{"formula": "Sr3Pa2ZrN6", "space_group": "C2/m", "property": "orbital make-up of the electronic states", "method": {"name": "r²SCAN, with Löwdin's projections of the states", "program": "our DFT code", "known_error": "In our tests on 61 crystals, our DFT code and VASP agreed within 0.05 eV on a centre and 1 point on a share nine times in ten, but another choice of orbitals often changes a share by 10 to 60% of itself, and typically moves a centre by 0.1 eV, or by 0.3 for an early metal's d and 0.7 for a metal's p."}, "notes": ["Our DFT code projects the states on free atoms' orbitals, made orthogonal by Löwdin's method, and our own script averages over energy, so counts and shares are approximate.", "A shell's centre is the mean energy of the middle 80% of its filled states, over all its element's atoms, and its marks are the means around their 10% and 90% points. Its count includes its share of the bonds, so a formally empty shell has one too.", "What a shell has below the lowest energy that is counted, as in the 2s bands of N, O and F, is left out, so its count can be short.", "Energies are from the Fermi level, and states are counted down to −12 eV. A shell may have gaps between its marks, so its centre is a mean and needn't be a level. Weight in a distant band can pull a mark far out, and the centre too.", "In reality the 5f states of Pa are much changed by spin–orbit coupling and by correlation, which are left out, so their figures are only a rough guide.", "Densities of states are of both spins, and are converged to about 5%, except beside narrow peaks and in dips. Those at the Fermi level are averaged over about 0.1 eV, so beside a steep edge they take in its tail.", "The rest of the states lies in shells that aren't named, such as most elements' outer s, or in no orbital, as between the atoms. Most metals' empty p shells aren't projected on, so their neighbours' counts and shares take in part of that weight.", "The empty d shell of Sr is projected on for the shares, and not for the counts.", "The d shells of Sr and Pa are wide enough to take in part of the neighbours' states, so their weight in the filled states and at the Fermi level can be too high.", "The remaining notes are on the crystal's structure and ground state.", "Few compounds of Pa have been made, so a missing competing phase is likelier than usual.", "DFT can miss strong correlation in the 5f bands of protactinium, so the real states at the Fermi level may be quite different."], "values": {"filled_shells": {"Pa 6d": {"electrons_per_atom": 2.0, "centre_eV": -4.19, "lower_mark_eV": -5.4, "upper_mark_eV": -1.7}, "Pa 5f": {"electrons_per_atom": 1.5, "centre_eV": -2.83, "lower_mark_eV": -4.4, "upper_mark_eV": -0.2}, "Zr 4d": {"electrons_per_atom": 2.2, "centre_eV": -3.56, "lower_mark_eV": -4.9, "upper_mark_eV": -0.3}, "N 2p": {"electrons_per_atom": 4.1, "centre_eV": -3.69, "lower_mark_eV": -5.0, "upper_mark_eV": -2.5}}, "states_at_the_fermi_level_per_eV_per_atom": 0.55, "mean_states_per_eV_per_atom_in_ranges_from_the_fermi_level": {"−1.5 to 0 eV": 0.11, "−0.3 to 0 eV": 0.38, "0 to 0.3 eV": 0.6, "0 to 1.5 eV": 1.05}, "shares_at_the_fermi_level_percent": {"Pa 5f": 42, "Sr 4d": 26, "Zr 4d": 16, "Pa 6d": 9, "N 2p": 4, "the rest": 3}, "states_at_the_fermi_level_per_eV_per_atom_of_its_element": {"Sr 4d": 0.58, "Pa 6d": 0.28, "Pa 5f": 1.38, "Zr 4d": 1.06, "N 2p": 0.048}}, "structure": {"cell": {"a": 6.098, "b": 10.561, "c": 6.292, "beta": 108.8}, "sites": [["Sr", "2a", 0, 0, 0], ["Sr", "4g", 0, 0.3364, 0], ["Pa", "4h", 0, 0.1669, 0.5], ["Zr", "2d", 0, 0.5, 0.5], ["N", "4i", 0.234, 0, 0.6975], ["N", "8j", 0.2313, 0.3343, 0.6971]], "relaxed_in": "r²SCAN", "starting_structure": "a calculated one from the Alexandria database"}, "ground_state": {"method": "r²SCAN", "program": "our DFT code", "energy_above_hull_meV_per_atom": 34, "magnetic_order": "none"}, "notes_on_the_results": {"notes": ["Within 1.5 eV of the Fermi level the density of states, per eV and atom and averaged over about 0.1 eV, is highest (2.29) at +1.20 eV. Unaveraged, it is under 0.002, as in a gap or a very light band, from about −2.13 to −0.78 eV."]}, "run_times": {"this_property": ["Our DFT code, r²SCAN single point with density of states, 2 runs (12 atoms, 294 k-points, 1,859-point k-mesh for the density of states): 73 s to 1.7 min each on 16 vCPUs (Intel Xeon).", "Of these, the runs added for the analysis of the shells (methods run: r²SCAN) used 27 vCPU-minutes.", "Of these, the runs added for the analysis of the Fermi level (methods run: r²SCAN) used 19 vCPU-minutes.", "A calculation may also rest on runs that weren't added for it."]}}